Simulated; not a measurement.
{"formula": "Ag2Cr3TaS8", "space_group": "Pmna", "property": "relaxed structure and formation energy", "method": {"name": "r²SCAN", "program": "dft", "known_error": "On compounds other than oxides and halides in our tests, it missed measured formation enthalpies by 0.06 eV per atom and volumes by 1.6% on average. Its competing phases and elements may have used any of our builds. Put on one zero, their energies agreed within 0.13 meV per atom in nine of ten, but about one magnetic run in fifty ended in another state."}, "notes": ["The values with spin–orbit coupling rest on a further run, with no atom moved and the spins started along c. All the others leave it out.", "The hull is built from a list of measured and predicted phases of these elements, in the same method. Most of those were relaxed by a learned potential and then loosely by DFT, which in a few left the potential's cell as it was.", "In our tests the cohesive energies of 22 transition metals missed by 0.4 eV per atom on average, and a compound carries its elements' errors in proportion.", "A label such as Cr1 counts that element's sites, in the structure's order.", "The formation energy is relative to fcc Ag, antiferromagnetic bcc Cr, bcc Ta and orthorhombic S₈.", "Its gap is called direct or indirect in the zone of the magnetic cell, which is twice as large as the crystal's primitive cell and folds its bands.", "r²SCAN can choose the wrong magnetic order, or give one to a crystal that really has none."], "caution": "Some of these results are doubtful; see the notes after them.", "structure": {"cell": {"a": 7.307, "b": 7.203, "c": 10.254}, "sites": [["Ag", "4h", 0, 0.2312, 0.373], ["Cr", "2a", 0, 0, 0], ["Cr", "4g", 0.25, 0.7431, 0.25], ["Ta", "2d", 0, 0.5, 0], ["S", "4h", 0, 0.0405, 0.7662], ["S", "4h", 0, 0.4838, 0.7615], ["S", "8i", 0.2269, 0.2488, 0.9874]], "relaxed_in": "r²SCAN", "before_relaxation": {"source": "a calculated one from the Materials Project", "space_group": "P222_1", "cell": {"a": 7.236, "b": 7.337, "c": 10.295}, "sites": [["Ag", "4e", 0.2255, 0.2179, 0.1186], ["Cr", "2a", 0.7411, 0, 0], ["Cr", "2b", 0.7349, 0.5, 0], ["Cr", "2c", 0, 0.7407, 0.25], ["Ta", "2d", 0.5, 0.7089, 0.25], ["S", "4e", 0.0472, 0.2545, 0.5175], ["S", "4e", 0.2425, 0.499, 0.7377], ["S", "4e", 0.2516, 0.0432, 0.7353], ["S", "4e", 0.4864, 0.2486, 0.5136]]}}, "values": {"formation_energy_eV_per_atom": -0.89, "energy_above_hull_meV_per_atom": 0, "cohesive_energy_eV_per_atom": 4.3, "band_gap_eV": 0.48, "gap_is_direct": true, "least_direct_gap_eV": 0.48, "density_g_per_cm3": 4.98, "volume_Å3_per_atom": 19.28, "magnetic_order": "antiferromagnetic", "kind_of_order_is_decided_in_this_method": true, "net_moment_μB_per_formula_unit": 0.0, "formation_energy_with_spin_orbit_eV_per_atom": -0.889, "band_gap_with_spin_orbit_eV": 0.47, "dimensions_of_bonding": 3, "is_polar": false, "nearest_neighbours_Å": {"Cr–S": 2.41, "Ag–S": 2.42, "Ta–S": 2.45}, "neighbours": {"Ag": "4 S (1 at 2.42, 2 at 2.46 and 1 at 2.47 Å) [AgS₄ tetrahedron, angles 106 to 113°]", "Cr1 and Cr2": "6 S at 2.41 to 2.45 Å [CrS₆ octahedron, angles 82 to 99°]", "Ta": "6 S (2 at 2.45 and 4 at 2.46 Å) [TaS₆ octahedron, angles 85 to 95°]", "S1": "3 Cr at 2.41 Å and 1 Ag at 2.42 Å", "S2 and S3": "1 Ta at 2.45 to 2.46 Å, 2 Cr at 2.44 to 2.45 Å and 1 Ag at 2.46 to 2.47 Å"}, "shortest_distances_of_other_pairs_Å": {"Cr–Ta": 3.6, "Cr–Cr": 3.65}, "lowest_mixture_of_other_formulas": [{"formula": "AgCrS2", "space_group": "R-3m", "share_of_atoms": 0.571, "formation_energy_eV_per_atom": -0.744, "structure_is_by_analogy": true}, {"formula": "CrTaS4", "space_group": "C2", "share_of_atoms": 0.429, "formation_energy_eV_per_atom": -1.081, "structure_is_by_analogy": true}], "energy_above_that_mixture_meV_per_atom": -1}, "notes_on_the_results": {"notes": ["DFT reaches this structure both by itself and after a learned potential has taken the relaxation's first steps. No distortion of lower symmetry was looked for, except any that an order of spins or orbitals brings, so the crystal may be unstable against one.", "The crystal's relaxation began in space group P222_1 with 28 atoms in the primitive cell, and ended within 0.03 Å of the higher symmetry of space group Pmna.", "Through its 4 S, Ag shares corners with 9 Cr and 3 Ta. Through its 6 S, each Cr shares edges with 4 Cr and 2 Ta, and corners with 6 Ag. Through its 6 S, Ta shares edges with 6 Cr, and corners with 6 Ag.", "The AgCrS₂ in the mixture lies 14 meV per atom below a measured form, which is in space group R3m (COD 1534298).", "Another structure of this formula, one from the Materials Project in space group R-3m, lies 5 meV per atom above the crystal, which counts as a tie, and has nearly the same volume.", "Without a U, the gap in r²SCAN of a compound with moments on an open d shell can be several times too narrow."]}, "run_times": {"relaxation_and_ground_state": ["The learned potential PET-OMat, first guess at the structure, which DFT may not use (28 atoms): 10 s on 4 vCPUs (AMD EPYC).", "r²SCAN single point, 7 runs (28 atoms, 24 k-points): from 44 s (light settings) to 2.1 min (spin-polarised) on 4 vCPUs (Intel Xeon), summing to 9.0 min.", "r²SCAN single point, 16 runs (spin-polarised): from 8 s (28 atoms, 24 k-points, light settings) to 44 s (28 atoms, 128 k-points) on 16 vCPUs (AMD EPYC), summing to 4.3 min.", "r²SCAN relaxation, 7 runs (spin-polarised): from 28 s (28 atoms, 72 k-points, 2 steps) to 68 s (56 atoms, 16 k-points, 6 steps) on 16 vCPUs, summing to 6.2 min.", "r²SCAN single point with band energies, 3 runs (56 atoms, spin-polarised): from 30 s (12 k-points, bands at 10 k-points) to 2.8 min (36 k-points, bands at 64 k-points) on 16 vCPUs (AMD EPYC), summing to 4.2 min.", "r²SCAN+SOC single point with band energies (56 atoms, 12 k-points, bands at 10 k-points): 1.9 min on 16 vCPUs (AMD EPYC).", "Together these used 5.1 vCPU-hours."]}}